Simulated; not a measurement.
{"formula": "La2RhZn", "space_group": "P2/m", "property": "optical response and colour of a metal", "method": {"name": "r²SCAN", "program": "dft", "known_error": "In our tests on 21 metals, its reflectance near 633 nm missed the measured one by 4 percentage points in the median, but by 19 to 28 in copper, TiN and AuAl₂, and in an earlier test by 38 in VN."}, "notes": ["The spectrum is that of independent particles, without local fields or spin–orbit coupling. The free electrons' damping isn't calculated, but taken as 0.1 eV. The transitions between bands are smeared by 0.1 eV, and their lifetimes, which would smooth peaks and dips, are left out.", "A reflectance is a flat surface's at normal incidence, and the colour is that of its mirror reflection in daylight. They and ε are means over polarisations. The film is free-standing and has that mean ε, and the sunlight is AM1.5G. The sphere is far smaller than the wavelength, and a value for a range is a mean over photon energy.", "r²SCAN misplaces the f levels of La, so the transitions from or to them are unreliable.", "The lowest plasmon is taken as the first energy at which ε₁ rises through zero with an ε₂ under 2, or under 5 if that zero is sharp. The strongest peak of energy loss can lie far higher. Over 8 eV ε₁ often grazes zero, so the plasmon can be many eV wide, and another zero could have counted. Its energy hasn't been tested against measurement."], "structure": {"cell": {"a": 3.829, "b": 3.759, "c": 7.034, "beta": 97.82}, "sites": [["La", "2m", 0.4179, 0, 0.2327], ["Rh", "1b", 0, 0.5, 0], ["Zn", "1f", 0, 0.5, 0.5]], "relaxed_in": "r²SCAN", "starting_structure": "a calculated one from the Alexandria database"}, "values": {"unscreened_plasma_energy_of_free_electrons_eV": 3.78, "least_unscreened_plasma_energy_over_polarisations_eV": 3.23, "polarisation_of_plasmon_and_onset": "in the direction in which the crystal conducts best", "lowest_plasmon_eV": 11.31, "interband_onset_eV": null, "reflectance_percent": {"450 nm": 53, "550 nm": 56, "633 nm": 53, "650 nm": 53}, "permittivity_at_633_nm": {"ε1": 0.95, "ε2": 21}, "interband_ε2": {"0.5 eV": 38, "0.75 eV": 34, "1 eV": 36, "1.25 eV": 30, "1.5 eV": 26, "2 eV": 21, "3 eV": 12, "5 eV": 7.9}, "colour_CIELAB": {"L*": 79, "a*": -3, "b*": 3, "C*": 4}, "sunlight_absorbed_by_an_opaque_piece_percent": 43, "daylight_through_a_10_nm_film_percent": 22, "width_of_hyperbolic_range_eV": 0.0, "absorption_of_a_small_sphere_in_water_um2_per_um3": {"400 to 700 nm": 16, "700 to 1350 nm": 5.2}, "mean_interband_ε2_from_800_to_2500_nm": 33}, "ground_state": {"method": "r²SCAN", "program": "dft", "energy_above_hull_meV_per_atom": 73, "magnetic_order": "none"}, "notes_on_the_results": {"notes": ["The free electrons' plasma energy is 3.78 eV (4.1 nearly perpendicular to the bc plane, 3.9 along b and 3.2 at 6° from c). The plasmon is given for light polarised in the direction in which the crystal conducts best. That polarisation's ε₁ first rises through zero at 1.85 eV, but with an ε₂ of 16 that is too damped to count as a plasmon. The lowest zero that is sharp, or has little loss, is the plasmon at 11.31 eV.", "For light polarised in the direction in which the crystal conducts best, the ε₂ of the transitions between bands is already over 1 at 0.3 eV, the lowest energy that is looked at, so no onset is given. A clear window, in which it stays under 1 just above the plasmon, is looked for only where the plasmon lies under 5 eV.", "At 633 nm, by axis, ε is −0.14 + 27i at 20° from c, 0.84 + 21i along b and 2.1 + 14i at 12° from a. Depending on the polarisation, the reflectance runs from 46 to 58%, a contrast of 13 points by the unrounded values.", "The absorption of a small sphere of it in water has no strong, clear peak between 0.5 and 5 eV, but rises to 69 μm² per μm³ by 5 eV. The sphere's plasmon needs ε₁ near −3.5 and a small ε₂.", "From 0.61 eV to 1.91 eV, ε₁ is negative for one polarisation and positive for another, and that is the widest of several such stretches. But to count as hyperbolic it has to be larger in size than ε₂ in both, and no such range is 0.05 eV wide. Within that stretch it comes nearest at 1.58 eV, where ε is −7.1 + 19i along a and 7.2 + 25i perpendicular to the ab plane.", "The remaining notes are on the crystal's structure and ground state.", "Another structure of this formula, one from Alexandria in space group P2_1/m, lies 52 meV per atom below the crystal."]}, "run_times": {"this_property": ["r²SCAN single point with independent-particle optics (4 atoms, 594 k-points, 85 bands, k·p interpolation between the k-points): 2.1 min on 4 vCPUs (Intel Xeon)."]}}